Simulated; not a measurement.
{"formula": "Ti6PdPt", "space_group": "Pm-3", "property": "magnetic ordering temperature, exchange couplings and magnons", "method": {"name": "r²SCAN linear response, with a classical Monte Carlo", "program": "The DFT code and UppASD 6.0.2"}, "notes": ["The spins are turned slightly, with all the electrons free to relax, and the energy is mapped on E = −Σ J e·e over pairs of unit vectors, so a positive J favours parallel spins.", "The model leaves out anisotropy, which can hold a collinear order against a small gain.", "The Curie–Weiss temperature is much rougher than an ordering temperature, and can have the wrong sign where couplings compete.", "A coupling's neighbours are the number of such pairs that an atom of its first site has, on average.", "The values leave out spin–orbit coupling."], "caution": "Some of these results are doubtful; see the notes after them.", "values": {"curie_temperature_K": null, "mean_field_temperature_K": null, "curie_weiss_temperature_K": 104, "model_keeps_the_order": false, "magnon_bandwidth_meV": null, "mean_spins_with_what_they_induce_μB": {"Ti": 0.55}, "chief_couplings": [{"pair": "Ti–Ti", "distance_Å": 2.52, "neighbours": 2, "spins": "parallel", "J_meV": {"from": 18.0, "to": 25.9}}, {"pair": "Ti–Ti", "distance_Å": 3.09, "neighbours": 8, "spins": "67% opposed", "J_meV": -2.2}, {"pair": "Ti–Ti", "distance_Å": 4.72, "neighbours": 16, "spins": "67% opposed", "J_meV": {"from": 0.11, "to": 0.43}}, {"pair": "Ti–Ti", "distance_Å": 5.04, "neighbours": 6, "spins": "parallel", "J_meV": {"from": -1.1, "to": 0.6}}, {"pair": "Ti–Ti", "distance_Å": 5.64, "neighbours": 8, "spins": "parallel", "J_meV": {"from": 0.1, "to": 0.6}}, {"pair": "Ti–Ti", "distance_Å": 7.57, "neighbours": 10, "spins": "parallel", "J_meV": {"from": -6.4, "to": 0.2}}]}, "structure": {"cell": {"a": 5.044}, "sites": [["Ti", "6f", 0.2507, 0, 0.5], ["Pd", "1a", 0, 0, 0], ["Pt", "1b", 0.5, 0.5, 0.5]], "relaxed_in": "r²SCAN", "starting_structure": "a calculated one from the Open Quantum Materials Database"}, "ground_state": {"method": "r²SCAN", "program": "dft", "energy_above_hull_meV_per_atom": 2, "magnetic_order": "ferrimagnetic", "kind_of_order_is_decided_in_this_method": false}, "notes_on_the_results": {"notes": ["In this calculation it is a metal.", "All of one atom's couplings add up to: Ti +44.0 meV. In such a sum each counts as positive where it favours this order. The model fades them out between 12 and 24 Å, and each sum is of the faded ones, though the chief couplings are given whole. Pairs that the crystal's symmetry relates have different couplings in this order, which no Heisenberg model on a rigid lattice would give. The couplings are therefore averaged, and then add up to: Ti +42.0 meV. In the model, parallel spins lie 7.6 meV per spin above this order, with the structure held.", "Cooled in UppASD, the model ends in a spiral or canted state, 1.1 meV per spin below this order. That gain is 5.1% of the cooled state's energy. In that state the Ti–Ti pairs at 2.52 Å that are parallel in this order have a mean cosine of +0.77, and the Ti–Ti pairs at 7.57 Å that are parallel in this order have a mean cosine of +0.02. That is for the averaged couplings. With those that were calculated, a small turn lowers this order's energy.", "In a classical Monte Carlo (UppASD) the cooled state orders at 14 K, against 172 K in mean field. Since that state isn't the collinear order that was calculated, neither of its temperatures is given as a value. Couplings from small turns may not hold so far from the calculated order, so they suggest only that turning some spins would lower it. Many other orders have almost the same energy, and the order in which the simulated sample began may only be frozen in, so the Monte Carlo's figure is an upper bound. In a ferrimagnet the Curie–Weiss temperature describes only the susceptibility far above the transition, and says little about the transition itself.", "The response is on a k-mesh of 686 points, with a smearing of 0.1 eV.", "A metal's distant couplings converge slowly. In our test on 142 metals of up to 16 atoms, by the force theorem, a k-mesh 1.5 times as fine, with the couplings faded out by 36 Å, changed the mean-field temperature by a median 1%. It changed those stiffnesses and magnon speeds that we would give as values by a median 3%, and one in ten by over 14%, and it reversed the order's stability against small turns in 9 of the metals.", "The remaining notes are on the crystal's structure and ground state.", "The magnetic order is undecided, since the lowest states are too close to rank with confidence. DFT often gives a metal weak moments that the real one lacks, so this one's may not be real."]}, "run_times": {"this_property": ["r²SCAN single point (8 atoms, 108 k-points, spin-polarised, light settings): 14 s on 4 vCPUs (AMD EPYC).", "r²SCAN single point with exchange couplings (8 atoms, 686 k-points, spin-polarised): 17 min on 8 vCPUs (Intel Xeon).", "UppASD, classical Heisenberg Monte Carlo temperature scan with the model's ground state (6 spins and 8,154 couplings per cell, supercells of some thousands of spins): 38 min on 4 vCPUs (AMD EPYC).", "Together these used 4.8 vCPU-hours."]}}